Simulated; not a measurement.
{"formula": "C22H28Cd3N2O14P2", "space_group": "P-1", "property": "Bader charges", "method": {"name": "r²SCAN+rVV10, with Bader's analysis of the density", "program": "our DFT code", "known_error": "In our tests on over 100 crystals, our DFT code's and VASP's mean charges of an element differed by 0.01 e in the median, and by about 0.3 e at most, in perchlorates, where our DFT code's match a calculation with all the electrons."}, "notes": ["Sites are numbered by element in the order of the structure's list, and are given only where an element's atoms differ by 0.05 e or more.", "A Bader charge is not an oxidation state: in a salt it's usually smaller, and in an alloy it also counts how the atoms share the space.", "Our own script averages the atoms' charges, and gives any maximum of the density on a bond between two like atoms of a non-metal or metalloid to those atoms.", "The remaining notes are on the crystal's structure and ground state.", "The gap in r²SCAN+rVV10 is typically 20 to 30% too narrow, by our tests."], "values": {"mean_charges_e": {"N": -1.1, "H": 0.1, "Cd": 1.42, "C": 0.32, "P": 3.68, "O": -1.37}, "charges_of_unlike_sites_e": {"H1": 0.06, "H2": 0.02, "H3": 0.04, "H4": 0.09, "H5": 0.03, "H6": 0.1, "H7": 0.06, "H8": 0.04, "H9": 0.09, "H10": 0.08, "H11": 0.09, "H12": 0.08, "H13": 0.53, "H14": 0.08, "Cd1": 1.46, "Cd2": 1.39, "C1": -0.02, "C2": 0.03, "C3": 0.01, "C4": 1.66, "C5": -0.03, "C6": -0.05, "C7": 0.01, "C8": 0.28, "C9": 1.68, "C10": 0.25, "C11": -0.34, "O1": -1.27, "O2": -1.5, "O3": -1.26, "O4": -1.25, "O5": -1.24, "O6": -1.52, "O7": -1.52}, "mean_basin_volumes_Å3": {"N": 8.4, "H": 5.5, "Cd": 15.2, "C": 8.2, "P": 3.4, "O": 15.9}}, "structure": {"cell": {"a": 7.693, "b": 9.166, "c": 9.537, "alpha": 104.72, "beta": 92.96, "gamma": 102.59}, "sites": [["N", "2i", 0.4189, 0.6051, 0.2276], ["H", "2i", 0.0102, 0.376, 0.8441], ["H", "2i", 0.0368, 0.573, 0.3966], ["H", "2i", 0.0933, 0.4731, 0.0761], ["H", "2i", 0.0621, 0.8839, 0.6985], ["H", "2i", 0.201, 0.3798, 0.4293], ["H", "2i", 0.2945, 0.9385, 0.5367], ["H", "2i", 0.2184, 0.3236, 0.2397], ["H", "2i", 0.2815, 0.7768, 0.3025], ["H", "2i", 0.2957, 0.7308, 0.1122], ["H", "2i", 0.3039, 0.3621, 0.7413], ["H", "2i", 0.3839, 0.1971, 0.6581], ["H", "2i", 0.3987, 0.6405, 0.4519], ["H", "2i", 0.4133, 0.5074, 0.1384], ["H", "2i", 0.5047, 0.4904, 0.3709], ["Cd", "1a", 0, 0, 0], ["Cd", "2i", 0.4463, 0.8332, 0.8379], ["C", "2i", 0.0352, 0.9345, 0.6114], ["C", "2i", 0.0564, 0.4874, 0.299], ["C", "2i", 0.0937, 0.5646, 0.1753], ["C", "2i", 0.1171, 0.6376, 0.7499], ["C", "2i", 0.1303, 0.0306, 0.4082], ["C", "2i", 0.165, 0.9644, 0.5202], ["C", "2i", 0.2152, 0.4216, 0.3319], ["C", "2i", 0.272, 0.682, 0.2042], ["C", "2i", 0.2733, 0.0712, 0.3155], ["C", "2i", 0.392, 0.5418, 0.3574], ["C", "2i", 0.3984, 0.2926, 0.7566], ["P", "2i", 0.3502, 0.2172, 0.9145], ["O", "2i", 0.1253, 0.7565, 0.8557], ["O", "2i", 0.1472, 0.1772, 0.9077], ["O", "2i", 0.233, 0.0656, 0.1827], ["O", "2i", 0.2532, 0.6166, 0.6859], ["O", "2i", 0.4336, 0.1152, 0.3727], ["O", "2i", 0.4336, 0.0785, 0.9039], ["O", "2i", 0.4499, 0.343, 0.0502]], "relaxed_in": "r²SCAN+rVV10", "starting_structure": "a measured one from the Crystallography Open Database"}, "ground_state": {"method": "r²SCAN+rVV10", "program": "our DFT code", "energy_above_hull_meV_per_atom": 142, "magnetic_order": "none"}, "run_times": {"this_property": ["Our DFT code, r²SCAN+rVV10 single point with Bader charges (71 atoms, 72 k-points): 63 s on 16 vCPUs (Intel Xeon)."]}}